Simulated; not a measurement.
{"formula": "BaBe2Si2O7", "space_group": "Pmn2_1", "property": "point defect", "of": {"defect": "K on Ba's site"}, "method": {"name": "DD-RSH-CAM supercell at one k-point, with the atoms held where r²SCAN left them after a search in PBEsol, and corrected for its size", "program": "VASP 6.6.1, with our DFT code for the band gap and the permittivities, and pydefect 0.10.1 for the correction", "known_error": "Four deep acceptors' levels were 0.4 to 1.2 eV deeper than measured."}, "notes": ["Charges from +1 to −1 were calculated, in a supercell of 96 atoms whose images lie 9.8 Å apart. There, at one mean-value k-point, away from Γ, VASP relaxed eight defect structures with PBEsol, and then, with r²SCAN, the best at each charge that the defect held. A relaxation stops, often at its first step in the second functional, once it is predicted to gain under 4 meV more in the first or 8 meV in the second, and that gain is counted. One that runs out of steps may have up to 50 meV left. The size correction (after Kumagai and Oba) uses a static permittivity of 8.7 to 9.5 by axis.", "Only the nearest neighbours are listed, so longer bonds may be left out.", "In our tests on nine oxides of Zn, Cd or main-group metals, DD-RSH-CAM's gap was always wider than the measured one, by 0.7 eV on average. So this gap may be too wide, and levels may lie nearer one edge or both than is given.", "The remaining notes are on the crystal's structure and ground state.", "The gap in r²SCAN is typically 20 to 30% too narrow, by our tests."], "caution": "Some of these results are doubtful; see the notes after them.", "structure": {"cell": {"a": 11.648, "b": 4.918, "c": 4.675}, "sites": [["Ba", "2a", 0, 0.2027, 0], ["Be", "4b", 0.2491, 0.8308, 0.007], ["Si", "4b", 0.1285, 0.675, 0.5209], ["O", "2a", 0, 0.7751, 0.4093], ["O", "4b", 0.133, 0.7302, 0.8603], ["O", "4b", 0.1394, 0.3553, 0.4522], ["O", "4b", 0.2231, 0.8663, 0.3579]], "relaxed_in": "r²SCAN", "starting_structure": "a measured one from the Crystallography Open Database"}, "values": {"host_band_gap_eV": 9.87, "stable_charges": [0, -1], "further_charges_may_be_stable": true, "transition_levels": [{"charges": "0/-1", "above_valence_band_eV": 2.41, "below_conduction_band_eV": 7.45}]}, "ground_state": {"method": "r²SCAN", "program": "our DFT code", "energy_above_hull_meV_per_atom": 0, "magnetic_order": "none"}, "notes_on_the_results": {"notes": ["VASP then ran DD-RSH-CAM on three of the defect's structures and on the perfect cell, with the atoms held. Those are the states that were stable in r²SCAN or might become so, and the hybrid hasn't tested any other charge. The valence-band top is the perfect cell's highest level, moved by r²SCAN's step from its k-point to the true top, and the gap of 9.9 eV is DD-RSH-CAM's by our DFT code. DD-RSH-CAM's share of exact exchange falls from 100% at short range to 34% at long range, which is the inverse of the crystal's electronic permittivity, and is half way between at 0.3 Å.", "As the Fermi level rises through the gap, the defect's charge goes from 0 to −1. (0/−1) lies 2.41 eV above the valence-band top and 7.45 eV below the conduction-band bottom. No positive state was found to be stable in the gap (but no starting structure put a second hole into the first one's distortion).", "Counting from the valence-band top, the study from r²SCAN's energies, in HSE06's gap of 7.6 eV, has (0/−1) at 1.63 eV. That puts (0/−1) 6.01 eV below HSE06's conduction-band bottom. That study's energy at a charge of 0 isn't plain r²SCAN's, whose self-interaction tends to spread a carrier. The trapped hole's energy is taken from its orbital, as calculated in the same structure without that carrier.", "At a charge of −1, it has 12 O at 2.81 to 3.42 Å and 2 Be at 3.42 Å, where Ba had 12 O at 2.77 to 3.40 Å and 2 Be at 3.43 Å. At a charge of 0, with one unpaired electron and 80% of the atoms' spin on one O, it has 12 O at 2.72 to 3.43 Å, where Ba had 12 O at 2.77 to 3.40 Å.", "At a charge of 0, DD-RSH-CAM leaves a force of 1.4 eV/Å, net of any in the perfect cell, on an atom, so that state might gain up to some tenths of an eV by relaxing. With self-interaction taken out, the study in r²SCAN traps a hole 1.63 eV from the valence-band top, at a charge of 0. Methods can differ by half an eV or more on such a carrier, even on one structure."]}, "run_times": {"this_property": ["Our DFT code, r²SCAN DFPT permittivity and Born charges with their ground state (24 atoms, 32 k-points, further k-points of its own for the field's response): 24 s on 4 vCPUs (AMD EPYC).", "Our DFT code, RPA@r²SCAN dielectric matrix at one q-point with its ground state (24 atoms, 4 k-points, 1,117 empty bands, 150 eV screening cutoff): 32 s on 16 vCPUs (AMD EPYC).", "Our DFT code, DD-RSH-CAM single point (24 atoms, 18 k-points): 23 s on 16 vCPUs (AMD EPYC 9R45).", "Our DFT code, DD-RSH-CAM's screened stand-in single point with band energies (24 atoms, 18 k-points, bands at 2 k-points): 76 s on 16 vCPUs (Intel Xeon).", "Our DFT code, r²SCAN single point (24 atoms, 32 k-points): 13 s on 4 vCPUs (AMD EPYC).", "Our DFT code, HSE06 single point with band energies (24 atoms, 18 k-points, bands at 2 k-points): 61 s on 16 vCPUs (AMD EPYC).", "Our DFT code, r²SCAN single point with band energies (24 atoms, 72 k-points, bands at 4 k-points): 24 s on 4 vCPUs (AMD EPYC).", "Our DFT code, r²SCAN DFPT Γ-point phonons, permittivity and Born charges with their ground state (24 atoms, 32 k-points, further k-points of its own for the field's response): 42 s on 16 vCPUs (AMD EPYC).", "pydefect, finite-size charge corrections, 19 runs: 2 to 4 s each on 4 vCPUs, summing to 54 s.", "Its runs, timed or not, include those on the perfect crystal, and the semilocal search for the defect's structures."]}}